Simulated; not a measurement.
{"formula": "Mg3TeSe2", "space_group": "Cc", "property": "point defect", "of": {"defect": "F on Te's site"}, "method": {"name": "r²SCAN+rVV10 supercell at one k-point, searched from several starting structures in PBEsol, corrected for its size, and set against HSE06's band edges", "program": "VASP 6.6.1, with our DFT code for the band edges and the permittivity, and pydefect 0.10.1 for the correction", "known_error": "Twenty donors' levels were 0.15 eV from measured ones on average, but the seven deeper than 0.1 eV were 0.4 off and the worst 1.4; formation energies were 0.5 eV off for Schottky and Frenkel pairs, nearly all in halides, and a like calculation of neutral oxygen vacancies was 0.8 eV off."}, "notes": ["Charges from +1 to −1 were calculated, in a supercell of 48 atoms whose images lie 11.4 Å apart. There, at one mean-value k-point, away from Γ, VASP relaxed twelve defect structures with PBEsol, and then, with r²SCAN+rVV10, the best at each charge that the defect held. A relaxation stops, often at its first step in the second functional, once it is predicted to gain under 4 meV more in the first or 8 meV in the second, and that gain is counted. One that runs out of steps may have up to 50 meV left. The size correction (after Kumagai and Oba) uses a static permittivity of 6.9 to 7.0 by axis.", "The remaining notes are on the crystal's structure and ground state.", "The gap in r²SCAN+rVV10 is typically 20 to 30% too narrow, by our tests.", "With spin–orbit coupling a gap in r²SCAN+rVV10 is usually too narrow, so it needn't be nearer the real one than the gap without."], "caution": "Some of these results are doubtful; see the notes after them.", "structure": {"cell": {"a": 7.461, "b": 12.939, "c": 7.452, "beta": 109.3}, "sites": [["Mg", "4a", 0, 0.0824, 0], ["Mg", "4a", 0.0262, 0.239, 0.5018], ["Mg", "4a", 0.031, 0.4057, 0.0222], ["Te", "4a", 0.3934, 0.086, 0.1308], ["Se", "4a", 0.3928, 0.2544, 0.6339], ["Se", "4a", 0.3947, 0.4175, 0.1332]], "relaxed_in": "r²SCAN+rVV10", "starting_structure": "a calculated one from the Alexandria database"}, "values": {"host_band_gap_eV": 3.24, "stable_charges": [1, 0, -1], "transition_levels": [{"charges": "+1/0", "above_valence_band_eV": 2.44, "below_conduction_band_eV": 0.8}, {"charges": "0/-1", "above_valence_band_eV": 2.69, "below_conduction_band_eV": 0.56}], "formation_energy_with_fermi_level_at_valence_band_top_eV": {"+1": -0.27, "0": 2.17, "-1": 4.86}, "formation_energy_with_fermi_level_in_mid_gap_eV": 1.35, "growth_for_these_energies": {"favours_the_defect": "most", "chemical_potentials_from_elements_at_0_K_eV": {"F": -5.81, "Te": -2.06}, "in_equilibrium_with": ["the phases into which the crystal would decompose, in its place", "elemental Mg", "solid MgTe from the Materials Project", "solid MgF₂ from the Materials Project"]}, "unpaired_electrons": {"+1": 0, "0": 1, "-1": 0}, "capture_of_a_carrier": {"charge_before": 0, "captures": "hole", "zero_phonon_line_eV": 2.44, "relaxation_energy_eV": 1.2, "mean_phonon_energy_meV": 24, "huang_rhys_factor": 49.9, "classical_barrier_to_nonradiative_capture_eV": 0.32, "emission_peak_if_radiative_eV": 1.24, "emission_width_at_300_K_eV": 0.61}}, "ground_state": {"method": "r²SCAN+rVV10", "program": "our DFT code", "energy_above_hull_meV_per_atom": 27, "magnetic_order": "none"}, "notes_on_the_results": {"notes": ["Aligned by the mean electrostatic potential, HSE06's valence-band top lies 0.30 eV below r²SCAN+rVV10's, and its conduction-band bottom 0.01 eV above r²SCAN+rVV10's, whose gap is 2.93 eV with the supercell's settings. These values leave out spin–orbit coupling, which narrows the ground state's gap by 0.13 eV. Unless it is said below, a deep level stays put while those edges move, so its depth changes by that edge's shift.", "At a charge of +1, it has 2 Mg at 1.94 Å, where Te had 4 Mg at 2.77 Å (of which 2 Mg are now 3.94 to 4.19 Å away), and lies 1.0 Å off the site. At a charge of 0, with one unpaired electron and 56% of the atoms' spin on two Mg, one Se and one F, it has 2 Mg at 1.93 Å, where Te had 4 Mg at 2.77 Å (of which 2 Mg are now 3.33 to 3.60 Å away), and lies 1.2 Å off the site. At a charge of −1, it has 2 Mg at 1.90 Å, where Te had 4 Mg at 2.77 Å (of which 2 Mg are now 3.41 to 3.62 Å away), and lies 1.6 Å off the site, and 2 Mg atoms have moved 0.6 to 0.7 Å towards the defect's site.", "These energies put the crystal 27 meV per atom above its competing phases of other formulas, which is within the functional's error, so it is taken as level with them, which narrows the chemical potentials' range or fixes them.", "At a charge of 0 the defect can capture a hole from the valence-band top, which frees 2.44 eV. The atoms then move, by 7.6 amu^½ Å in mass-weighted distance, and give 1.20 eV to phonons, so the emission peaks at 1.24 eV. Of that relaxation, 0.16 eV is the correction for the cell's size, mostly for the ions' polarisation beyond it. The motion and its forces are only those within the cell. By the forces that set off that motion, the phonons' mean energy is 24 meV, and so the Huang–Rhys factor is 50. That makes the band 0.40 eV wide at half its height in the cold, and 0.61 eV at 300 K. The two states' parabolas cross 0.32 eV up, which is the classical barrier to capture without light. Any error in HSE06's gap passes into these energies. Stiff modes rule the phonons' mean energy, so the Huang–Rhys factor is a lower bound. The hole is taken from its band's edge, though by this method it first traps itself in this crystal, by 0.22 eV, which would lower the zero-phonon line by as much. In our tests in GaN, this method's emission peaks were 0.15 to 0.9 eV too low.", "F₂ is taken as no richer than at 1000 K and 1 bar, and all else is at 0 K. With the Fermi level less than 0.27 eV above the valence-band top its energy is below zero, so it would form until it had pushed the Fermi level back.", "Only the nearest neighbours are listed, so longer bonds may be left out. HSE06 often makes so wide a gap too narrow, by a few tenths of an eV or, in the widest, by over 2 eV, so levels may lie further from one edge or both than is given, and one just inside the true gap may be missed. The edges' error also passes into the formation energies of charged states, and of those with a shallow or localised carrier."]}, "run_times": {"this_property": ["Our DFT code, r²SCAN single point, 2 runs (12 atoms): 14 s (3×3×3 k-mesh) and 37 s (5×5×5 k-mesh) on 4 vCPUs (AMD EPYC).", "Our DFT code, r²SCAN single point with band energies (12 atoms, 3×3×3 k-mesh, bands at 77 k-points): 17 s on 16 vCPUs (AMD EPYC).", "Our DFT code, r²SCAN single point with band energies, 2 runs (12 atoms): 19 s (3×3×3 k-mesh, bands at 10 k-points) and 27 s (4×4×4 k-mesh, bands at 4 k-points) on 4 vCPUs (AMD EPYC).", "Our DFT code, HSE06 single point with band energies (12 atoms, 3×3×3 k-mesh, bands at 2 k-points): 2.1 min on 16 vCPUs (AMD EPYC).", "Our DFT code, r²SCAN DFPT Γ-point phonons, permittivity and Born charges with their ground state (12 atoms, 3×3×3 k-mesh, further k-points of its own for the field's response): 74 s on 16 vCPUs (AMD EPYC).", "pydefect, finite-size charge corrections, 13 runs: 2 to 3 s each on 4 vCPUs (AMD EPYC), summing to 35 s.", "Its runs, timed or not, include those on the perfect crystal, and any on an element, but not those behind its hull of competing phases."]}}